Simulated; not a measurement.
{"formula": "Co2Rh3", "space_group": "C2/m", "property": "orbital make-up of the electronic states", "method": {"name": "r²SCAN, with Löwdin's projections of the states", "program": "our DFT code", "known_error": "In our tests on 61 crystals, our DFT code and VASP agreed within 0.05 eV on a centre and 1 point on a share nine times in ten, but another choice of orbitals often changes a share by 10 to 60% of itself, and typically moves a centre by 0.1 eV, or by 0.3 for an early metal's d and 0.7 for a metal's p."}, "notes": ["Our DFT code projects the states on free atoms' orbitals, made orthogonal by Löwdin's method, and our own script averages over energy, so counts and shares are approximate.", "A shell's centre is the mean energy of the middle 80% of its filled states, over all its element's atoms, and its marks are the means around their 10% and 90% points. Its count includes its share of the bonds, so a formally empty shell has one too.", "Energies are from the Fermi level, and states are counted down to −12 eV. A shell may have gaps between its marks, so its centre is a mean and needn't be a level. Weight in a distant band can pull a mark far out, and the centre too.", "Densities of states are of both spins, and are converged to about 5%, except beside narrow peaks and in dips. Those at the Fermi level are averaged over about 0.1 eV, so beside a steep edge they take in its tail.", "The rest of the states lies in shells that aren't named, such as most elements' outer s, or in no orbital, as between the atoms. Most metals' empty p shells aren't projected on, so their neighbours' counts and shares take in part of that weight.", "The remaining notes are on the crystal's structure and ground state.", "r²SCAN puts the magnetic metals Cr, Fe and Co too low in energy beside many of their compounds, so one that has been made can seem unstable, most of all where that element is among its competing phases.", "r²SCAN can give a metal moments that are too large, or that the real one lacks, and can choose the wrong order."], "caution": "The crystal's structure or ground state is in some doubt; see the notes after the results.", "values": {"filled_shells": {"Co 3d": {"electrons_per_atom": 7.6, "centre_eV": -2.94, "lower_mark_eV": -5.1, "upper_mark_eV": -0.7}, "Rh 4d": {"electrons_per_atom": 8.3, "centre_eV": -2.93, "lower_mark_eV": -5.3, "upper_mark_eV": -0.6}}, "states_at_the_fermi_level_per_eV_per_atom": 1.12, "mean_states_per_eV_per_atom_in_ranges_from_the_fermi_level": {"−1.5 to 0 eV": 1.38, "−0.3 to 0 eV": 1.23, "0 to 0.3 eV": 0.98, "0 to 1.5 eV": 1.1}, "shares_at_the_fermi_level_percent": {"Rh 4d": 60, "Co 3d": 34, "the rest": 6}, "states_at_the_fermi_level_per_eV_per_atom_of_its_element": {"Co 3d": 0.94, "Rh 4d": 1.11}}, "structure": {"cell": {"a": 8.758, "b": 2.661, "c": 6.454, "beta": 121.26}, "sites": [["Co", "4i", 0.3917, 0, 0.5976], ["Rh", "2a", 0, 0, 0], ["Rh", "4i", 0.1897, 0, 0.7815]], "relaxed_in": "r²SCAN", "starting_structure": "a calculated one from the Alexandria database"}, "ground_state": {"method": "r²SCAN", "program": "our DFT code", "energy_above_hull_meV_per_atom": 57, "magnetic_order": "ferromagnetic"}, "notes_on_the_results": {"notes": ["Within 1.5 eV of the Fermi level the density of states, per eV and atom and averaged over about 0.1 eV, is highest (1.55) at −0.70 eV. Within 1.5 eV of the Fermi level it is lowest (0.60) at the upper end of that range.", "The remaining notes are on the crystal's structure and ground state.", "The ground state leaves out spin–orbit coupling, which is strong on Rh, and can change or remove the moments, and with them the order and any gap."]}, "run_times": {"this_property": ["Our DFT code, r²SCAN single point with density of states (5 atoms, 14×14×14 k-mesh, 27×27×27 k-mesh for the density of states, spin-polarised): 6.8 min on 16 vCPUs (Intel Xeon)."]}}